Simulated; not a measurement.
{"series": "Guests put into the same voids of amorphous TiB₂, in which only the guest changes", "guest": "Rh", "host": "amorphous TiB₂", "what": "One extra Rh atom, put in turn into each cell's roomiest void and the roomiest that lies 4.5 Å or more from that, and the lowest way that was found out of the place in which it comes to rest. That can be the site of a host atom, which it has pushed away. These are single hops, often uphill or with neighbours moving too, and not a path across the film.", "method": "Plane-wave PAW DFT in our DFT code, in neutral cells at the host's own lattice, with a Gaussian smearing of 0.1 eV and no vibrational terms. r²SCAN relaxed the atoms to about 0.025 eV/Å, and ran climbing-image elastic bands to 0.06, at the one k-point (¼, ¼, ¼) and without the program's default test that a top has only one unstable direction. Its energies are single points with a search for lower electronic states, on a shifted 2×2×2 mesh, with a smooth cutoff centred on 510 eV, and are extrapolated to no smearing. PBEsol and RPBE have the same structures, scaled to the host's volume in that functional, with no relaxation or search of their own, so a very low barrier can come out negative. They start from r²SCAN's state, or for a foreign guest from V to Ni afresh, with a moment on it.", "search": "The learned potential PET-MAD-S 1.6 let the guest fall, up to six times, to any lower state that it found within 2 Å or behind a barrier under 0.3 eV. It then pulled it in up to 16 directions until it rested in a well 2 Å or more away, and relaxed up to six of those paths. r²SCAN ran up to four of the lowest. From r²SCAN's start, another learned potential then made bands to up to 32 points around the guest, and r²SCAN ran up to three of the lowest. Where r²SCAN met a lower start, both searches proposed again from there, for up to six rounds in all. r²SCAN's lowest band from the last start that moves the guest 1.8 Å or more is given, with any that ends in a well preferred. In 3 of the voids a like guest's result pointed to a much lower path or site, so its path, or its whole structure with this guest in its place, was tried too, with more rounds from any lower start. ", "definitions": "The solution energy is the cell's with the guest, less the host's and that of an atom of the guest's element. Where the host relaxed to a lower state once the guest was taken out, that state is the reference (host_settled_by_eV). The barrier is the path's top over its start, and the top over the element is the sum of those two. Any settling of the glass along the path counts in its top and end. An element's reference is its crystal, relaxed in each functional: face-centred cubic Rh. A rate is (kT/h) exp(−barrier/kT), with that prefactor assumed, for a guest that is already at the start. It ignores the hop back, and so is no rate of diffusion. Neighbours lie within 0.45 Å of the sum of the two covalent radii. Charges and volumes are Bader's, and are null where the program warned of unstable basins at or beside the guest, and for Be, whose charges proved erratic. Moments are Hirshfeld's, and in a host that is otherwise no magnet a small one on the cell alone may be an artefact. atoms_near lists those within 3.6 Å of the guest, by their x, y and z from it in Å. band is at the one k-point, and gives each image's distance of the guest from its start in Å, and its energy in eV. Of the other bands, an unfinished one was usually stopped as too high, so its top is no saddle, and one to no well ends under 0.05 eV below its top. band's_warnings are the program's own codes. estimated_change_at_a_relaxed_volume_eV comes from the pressures and the bulk modulus, and isn't included in any value.", "lab_check": "This missed its check. It rests on three loose measurements of Cu's activation energy, with a mark of 25% on average. The last probably includes the energy of solution, and our mean top over the element is 58% under it. We found no value that we could use for amorphous Ta–N, Ta–Si–N, Ti–Si–N, W–N or a carbide. In 32 scored cases in metallic glasses the same barrier was on average 53% off, and too low in all. So these single hops' barriers and rates shouldn't be taken for those of long-range diffusion. No solution energy was checked.", "known_errors": "Sites differ, so in nitrides and carbides a case's mean solution energy has a standard error of about 0.24 eV (34% of its typical size), and its mean barrier one of 0.23 eV (18%). In other hosts those are 0.16 eV (26%) and 0.18 eV (16%). A missed path leaves a barrier too high, and a missed site leaves a solution energy too high and usually its barrier too low. A settling of the glass that no run exposed counts as binding, and leaves a solution energy too low. The later rounds of the search lowered the first round's top by over 0.1 eV in 161 of 791 voids. In 5% of hops the motion across the top is chiefly the host's, so the barrier of the guest's own step may differ. In 15 cases, a search twice as hard from another seed moved 90 solution energies by a mean of 0.24 eV (31% of their mean size): 22 down and 14 up by over 0.1 eV, and at worst by 2.0. It moved 88 barriers by a mean of 0.29 eV (22% of their mean size): 22 down and 24 up by over 0.1 eV, and at worst by 2.5. It moved those 15 cases' mean barriers by a mean of 0.16 eV (12% of their mean size). Going from the one k-point to the mesh moved 1309 barriers of voids and vacancies by a mean of 0.05 eV (5% of their mean size), and a 3×3×3 mesh then moved 16 voids' barriers by a mean of 0.02 eV (1% of their mean size). VASP's r²SCAN, on the same structures, differed from 23 barriers by a mean of 0.005 eV (0.5% of their mean size). The test of a top's order left 13 voids' barriers unchanged, 12 of them in metallic glasses. Three more, in trial cells of nitrides, gave no comparison, as the repeat found a lower start. No larger cell was tried.", "the_host": {"cells": "3 periodic cells with no surface, chosen from four or five for a low energy and no strong Bragg peak, though so small a cell can be partly ordered or demixed. Learned potentials quenched them from the melt (NEP89, under 1 GPa, at about 100 and 500 K/ps). The learned PET-MAD-S 1.6 annealed each briefly and kept whichever of 450 or more local disturbances, swaps of unlike atoms among them, lowered it, and r²SCAN relaxed it to about zero stress. Such a glass can still settle further, and a deposited film can be more porous, less pure or crystalline.", "atoms_in_a_cell": {"B": 80, "Ti": 40}, "in_r²SCAN_without_spin": {"density_g_cm3": 4.17, "one_cell's_rough_bulk_modulus_GPa": 210, "states_at_the_Fermi_level_per_eV_and_atom": 0.28, "mean_Bader_charges_e": {"B": -0.72, "Ti": 1.43}}}, "over_the_voids": {"solution_energy_eV": {"count": 6, "mean": {"PBEsol": -1.36, "RPBE": -1.12}, "r²SCAN's_range": [-0.1], "r²SCAN's_standard_error": 0.42, "methods'_agreement_beyond_0.05_eV": {"on_each_member's_sign": {"agree": 5, "disagree": 1}, "on_each_pair's_order": {"agree": 15, "disagree": 0}}}, "barrier_eV": {"count": 6, "mean": {"r²SCAN": 1.79, "PBEsol": 1.79, "RPBE": 1.69}, "r²SCAN's_range": [1.11, 2.8], "r²SCAN's_standard_error": 0.27, "methods'_agreement_beyond_0.05_eV": {"on_each_member's_sign": {"agree": 6, "disagree": 0}, "on_each_pair's_order": {"agree": 14, "disagree": 0, "too_close_to_tell": 1}}}, "top_over_the_element_eV": {"count": 6, "mean": {"PBEsol": 0.43, "RPBE": 0.57}, "r²SCAN's_range": [2.32], "r²SCAN's_standard_error": 0.43, "methods'_agreement_beyond_0.05_eV": {"on_each_member's_sign": {"agree": 5, "disagree": 1}, "on_each_pair's_order": {"agree": 14, "disagree": 1}}}}, "voids": [{"cell": 1, "doubts": ["Some of these results are doubtful; see the notes after them."], "barrier_eV": {"r²SCAN": 2.32, "PBEsol": 2.57, "RPBE": 2.21}, "end_over_start_eV": {"r²SCAN": 1.09, "PBEsol": 1.31, "RPBE": 1.06}, "log10_of_the_hop's_rate_per_s": {"100 °C": {"r²SCAN": -18.5, "PBEsol": -21.8, "RPBE": -16.9, "spread": 4.9}, "400 °C": {"r²SCAN": -4.2, "PBEsol": -6.1, "RPBE": -3.4, "spread": 2.7}}, "host_settled_by_eV": {"r²SCAN": 1.65}, "in_r²SCAN": {"start's_distance_from_the_void_Å": 0.8, "at_the_start": {"neighbours": {"B": {"count": 9, "shortest_Å": 2.19, "mean_Å": 2.33}, "Ti": {"count": 7, "shortest_Å": 2.87, "mean_Å": 3.03}}, "charge_e": -0.22, "volume_Å³": 15.2, "moment_μB": 0.0}, "host_atoms_displaced_over_1_Å_at_the_start": {"B": 3, "Ti": 1}, "rise_in_the_cell's_pressure_on_insertion_GPa": 0.11, "estimated_change_at_a_relaxed_volume_eV": {"solution_energy": -0.01, "barrier": -0.2}, "at_the_top": {"neighbours": {"B": {"count": 5, "shortest_Å": 2.14, "mean_Å": 2.44}, "Ti": {"count": 5, "shortest_Å": 2.44, "mean_Å": 2.92}}, "charge_e": -0.32, "volume_Å³": 18.5, "moment_μB": 0.0}, "moving_most_across_the_top": "the guest", "at_the_end": {"neighbours": {"B": {"count": 6, "shortest_Å": 2.13, "mean_Å": 2.29}, "Ti": {"count": 5, "shortest_Å": 2.53, "mean_Å": 2.83}}, "charge_e": -0.54, "volume_Å³": 18.2, "moment_μB": 0.0}, "jump_Å": 2.73, "neighbours_left_behind": 12, "other_atoms_that_moved_over_1_Å": ["B 2.2", "B 1.8"], "band": [[0.0, 0.0], [0.1, 0.19], [0.1, 0.55], [0.1, 0.9], [0.2, 1.15], [0.2, 0.96], [0.3, 1.4], [1.0, 2.39], [1.7, 1.89], [2.2, 1.46], [2.7, 1.06]], "other_bands'_tops_eV": ["2.72 (unfinished)", "2.83 (unfinished)", "5.55 (unfinished)", "5.59 (unfinished)"], "moved_with_spin": false, "rise_in_the_cell's_pressure_from_start_to_top_GPa": 1.79}, "notes_on_the_results": {"doubts": ["The host settled by 1.6 eV around this guest, so its cell is no longer quite the one that other guests met."]}}, {"cell": 1, "doubts": ["Some of these results are doubtful; see the notes after them."], "barrier_eV": {"r²SCAN": 1.8, "PBEsol": 1.62, "RPBE": 1.65}, "end_over_start_eV": {"r²SCAN": -0.05, "PBEsol": -0.11, "RPBE": -0.04}, "log10_of_the_hop's_rate_per_s": {"100 °C": {"r²SCAN": -11.5, "PBEsol": -9.0, "RPBE": -9.4, "spread": 2.5}, "400 °C": {"r²SCAN": -0.4, "PBEsol": 1.0, "RPBE": 0.8, "spread": 1.4}}, "in_r²SCAN": {"start's_distance_from_the_void_Å": 0.5, "at_the_start": {"neighbours": {"B": {"count": 6, "shortest_Å": 2.13, "mean_Å": 2.25}, "Ti": {"count": 5, "shortest_Å": 2.54, "mean_Å": 2.79}}, "charge_e": -0.49, "volume_Å³": 16.0, "moment_μB": 0.0}, "host_atoms_displaced_over_1_Å_at_the_start": {"B": 9}, "rise_in_the_cell's_pressure_on_insertion_GPa": 1.11, "estimated_change_at_a_relaxed_volume_eV": {"solution_energy": -0.08, "barrier": 0.01}, "at_the_top": {"neighbours": {"B": {"count": 8, "shortest_Å": 2.1, "mean_Å": 2.41}, "Ti": {"count": 5, "shortest_Å": 2.5, "mean_Å": 2.83}}, "charge_e": -0.36, "volume_Å³": 15.4, "moment_μB": 0.0}, "moving_most_across_the_top": "the guest", "at_the_end": {"neighbours": {"B": {"count": 8, "shortest_Å": 2.11, "mean_Å": 2.22}, "Ti": {"count": 6, "shortest_Å": 2.67, "mean_Å": 2.87}}, "charge_e": -0.4, "volume_Å³": 14.7, "moment_μB": 0.0}, "jump_Å": 2.19, "neighbours_left_behind": 5, "other_atoms_that_moved_over_1_Å": [], "band": [[0.0, 0.0], [0.2, 0.47], [1.0, 1.8], [1.6, 1.03], [1.9, 0.33], [2.1, 0.17], [2.2, -0.09]], "other_bands'_tops_eV": ["1.80", "2.41 (unfinished)", "2.41 (unfinished)", "3.70 (unfinished)"], "moved_with_spin": false, "rise_in_the_cell's_pressure_from_start_to_top_GPa": -0.11}, "notes_on_the_results": {"doubts": ["The host settled by 1.4 eV around this guest, so its cell is no longer quite the one that other guests met."]}}, {"cell": 2, "doubts": ["Some of these results are doubtful; see the notes after them."], "solution_energy_eV": {"r²SCAN": -0.75, "PBEsol": -0.91, "RPBE": -0.7}, "end_over_start_eV": {"r²SCAN": -0.02, "PBEsol": -0.01, "RPBE": -0.01}, "log10_of_the_hop's_rate_per_s": {"100 °C": {"r²SCAN": -4.2, "PBEsol": -2.0, "RPBE": -3.3, "spread": 2.2}, "400 °C": {"r²SCAN": 3.7, "PBEsol": 4.9, "RPBE": 4.1, "spread": 1.2}}, "host_settled_by_eV": {"r²SCAN": 0.52}, "in_r²SCAN": {"start's_distance_from_the_void_Å": 1.2, "at_the_start": {"neighbours": {"B": {"count": 6, "shortest_Å": 2.09, "mean_Å": 2.18}, "Ti": {"count": 6, "shortest_Å": 2.41, "mean_Å": 2.87}}, "charge_e": -0.62, "volume_Å³": 16.1, "moment_μB": 0.0, "atoms_near": "B -0.20 -0.88 1.89; B 1.59 1.17 0.74; B 1.28 -0.87 -1.48; B 2.16 -0.25 0.00; B -1.73 -0.43 1.32; B 0.32 2.34 0.08; Ti -2.11 0.74 -0.89; Ti 0.64 -2.41 0.40; Ti -0.13 1.45 2.30; Ti 2.02 1.61 -1.53; B 0.02 2.82 -1.54; Ti -1.13 -1.80 -2.45; B -2.47 1.36 1.63; Ti 2.16 -0.57 2.43; B 0.88 -0.96 -3.09; B 3.07 -0.65 -1.32; B -0.95 1.94 -2.67; B 0.40 -2.29 2.59; B 2.21 1.71 2.25; B 1.81 2.94 1.00"}, "host_atoms_displaced_over_1_Å_at_the_start": {"B": 1}, "rise_in_the_cell's_pressure_on_insertion_GPa": 1.87, "estimated_change_at_a_relaxed_volume_eV": {"solution_energy": 0.0, "barrier": 0.01}, "at_the_top": {"neighbours": {"B": {"count": 8, "shortest_Å": 2.06, "mean_Å": 2.39}, "Ti": {"count": 4, "shortest_Å": 2.49, "mean_Å": 2.74}}, "charge_e": -0.42, "volume_Å³": 16.0, "moment_μB": 0.0, "atoms_near": "B 0.81 -1.64 -0.96; B -1.75 0.17 -1.31; B 1.70 -1.33 0.46; B -1.16 1.73 -0.79; Ti -2.18 0.39 1.15; B 0.49 2.12 -1.22; Ti 2.00 1.51 0.38; B -0.15 2.56 0.38; B -0.72 -0.88 -2.34; B 1.94 -0.41 1.84; B 1.61 1.08 -1.91; Ti -1.55 -2.14 -0.70; B 0.94 -0.42 -2.63; B 0.14 2.05 2.00; B 1.30 0.91 2.61; Ti 0.37 -2.37 2.14; B 3.21 -0.54 0.66; B -3.34 -0.37 -0.87; Ti -0.71 1.46 -3.08; Ti 2.94 -0.96 -1.65"}, "moving_most_across_the_top": "the guest", "at_the_end": {"neighbours": {"B": {"count": 8, "shortest_Å": 2.13, "mean_Å": 2.21}, "Ti": {"count": 5, "shortest_Å": 2.61, "mean_Å": 2.83}}, "charge_e": -0.45, "volume_Å³": 15.6, "moment_μB": 0.0, "cell's_moment_μB": 0.3}, "jump_Å": 2.65, "neighbours_left_behind": 8, "other_atoms_that_moved_over_1_Å": ["B 1.2"], "band": [[0.0, 0.0], [0.1, 0.15], [0.4, 0.78], [1.0, 1.18], [1.4, 1.22], [1.9], [2.4, 0.82], [2.6, 0.26], [2.6, 0.16]], "other_bands'_tops_eV": ["1.41", "1.41", "1.41", "3.20 (unfinished)", "3.49 (unfinished)", "4.64 (unfinished)"], "moved_with_spin": false, "rise_in_the_cell's_pressure_from_start_to_top_GPa": -0.47}, "notes_on_the_results": {"doubts": ["The host settled by 0.5 eV around this guest, so its cell is no longer quite the one that other guests met."]}}, {"cell": 2, "took_the_site_of_a_host_atom": "B", "solution_energy_eV": {"PBEsol": -1.22, "RPBE": -0.87}, "barrier_eV": {"r²SCAN": 1.11, "PBEsol": 1.09, "RPBE": 1.04}, "top_over_the_element_eV": {"PBEsol": -0.13, "RPBE": 0.16}, "end_over_start_eV": {"r²SCAN": 0.52, "PBEsol": 0.66, "RPBE": 0.56}, "log10_of_the_hop's_rate_per_s": {"100 °C": {"r²SCAN": -2.2, "PBEsol": -1.8, "RPBE": -1.1, "spread": 1.1}, "400 °C": {"r²SCAN": 4.8, "PBEsol": 5.0, "RPBE": 5.4, "spread": 0.6}}, "in_r²SCAN": {"start's_distance_from_the_void_Å": 2.3, "at_the_start": {"neighbours": {"B": {"count": 6, "shortest_Å": 2.2, "mean_Å": 2.38}, "Ti": {"count": 4, "shortest_Å": 2.51, "mean_Å": 2.74}}, "charge_e": -0.47, "volume_Å³": 17.8, "moment_μB": 0.0}, "host_atoms_displaced_over_1_Å_at_the_start": {"B": 4, "Ti": 1}, "rise_in_the_cell's_pressure_on_insertion_GPa": 0.39, "estimated_change_at_a_relaxed_volume_eV": {"solution_energy": 0.0, "barrier": -0.01}, "at_the_top": {"neighbours": {"B": {"count": 5, "shortest_Å": 2.05, "mean_Å": 2.38}, "Ti": {"count": 4, "shortest_Å": 2.43, "mean_Å": 2.71}}, "charge_e": -0.51, "volume_Å³": 18.2, "moment_μB": 0.0}, "moving_most_across_the_top": "the guest", "at_the_end": {"neighbours": {"B": {"count": 5, "shortest_Å": 2.13, "mean_Å": 2.27}, "Ti": {"count": 4, "shortest_Å": 2.4, "mean_Å": 2.68}}, "charge_e": -0.48, "volume_Å³": 17.7, "moment_μB": 0.0}, "jump_Å": 2.33, "neighbours_left_behind": 8, "other_atoms_that_moved_over_1_Å": [], "band": [[0.0, 0.0], [0.6, 0.41], [1.1, 0.74], [1.6, 1.06], [1.9, 0.94], [2.2, 0.73], [2.3, 0.56]], "other_bands'_tops_eV": ["1.06", "1.16 (to no well)", "1.18 (unfinished)"], "moved_with_spin": false, "rise_in_the_cell's_pressure_from_start_to_top_GPa": 0.33}}, {"cell": 3, "solution_energy_eV": {"r²SCAN": -0.1, "PBEsol": 0.06, "RPBE": -0.03}, "barrier_eV": {"r²SCAN": 1.46, "PBEsol": 1.48, "RPBE": 1.39}, "top_over_the_element_eV": {"r²SCAN": 1.36, "PBEsol": 1.54, "RPBE": 1.36}, "end_over_start_eV": {"r²SCAN": 0.53, "PBEsol": 0.48, "RPBE": 0.51}, "log10_of_the_hop's_rate_per_s": {"100 °C": {"r²SCAN": -6.9, "PBEsol": -7.1, "RPBE": -5.9, "spread": 1.2}, "400 °C": {"r²SCAN": 2.2, "PBEsol": 2.1, "RPBE": 2.7, "spread": 0.6}}, "in_r²SCAN": {"start's_distance_from_the_void_Å": 1.3, "at_the_start": {"neighbours": {"B": {"count": 6, "shortest_Å": 2.12, "mean_Å": 2.27}, "Ti": {"count": 6, "shortest_Å": 2.29, "mean_Å": 2.84}}, "charge_e": -0.53, "volume_Å³": 16.1, "moment_μB": 0.0}, "host_atoms_displaced_over_1_Å_at_the_start": {"Ti": 1}, "rise_in_the_cell's_pressure_on_insertion_GPa": 3.2, "estimated_change_at_a_relaxed_volume_eV": {"solution_energy": -0.17, "barrier": -0.09}, "at_the_top": {"neighbours": {"B": {"count": 5, "shortest_Å": 1.98, "mean_Å": 2.16}, "Ti": {"count": 5, "shortest_Å": 2.31, "mean_Å": 2.67}}, "charge_e": null, "moment_μB": 0.0}, "moving_most_across_the_top": "the guest", "at_the_end": {"neighbours": {"B": {"count": 6, "shortest_Å": 2.07, "mean_Å": 2.26}, "Ti": {"count": 8, "shortest_Å": 2.29, "mean_Å": 2.95}}, "charge_e": -0.7, "volume_Å³": 16.2, "moment_μB": 0.0}, "jump_Å": 2.38, "neighbours_left_behind": 6, "other_atoms_that_moved_over_1_Å": ["Ti 1.4"], "band": [[0.0, 0.0], [0.4, 0.13], [1.0, 0.8], [1.5, 1.19], [1.8, 1.44], [2.2, 0.79], [2.4, 0.48]], "other_bands'_tops_eV": ["1.44", "2.25 (unfinished)", "2.25 (unfinished)", "2.30 (unfinished)"], "moved_with_spin": false, "rise_in_the_cell's_pressure_from_start_to_top_GPa": 0.77}}, {"cell": 3, "took_the_site_of_a_host_atom": "B", "solution_energy_eV": {"r²SCAN": -0.48, "PBEsol": -0.69, "RPBE": -0.5}, "barrier_eV": {"r²SCAN": 2.8, "PBEsol": 2.89, "RPBE": 2.62}, "top_over_the_element_eV": {"r²SCAN": 2.32, "PBEsol": 2.2, "RPBE": 2.12}, "end_over_start_eV": {"r²SCAN": 2.64, "PBEsol": 2.61, "RPBE": 2.47}, "log10_of_the_hop's_rate_per_s": {"100 °C": {"r²SCAN": -24.9, "PBEsol": -26.2, "RPBE": -22.5, "spread": 3.7}, "400 °C": {"r²SCAN": -7.8, "PBEsol": -8.5, "RPBE": -6.5, "spread": 2.0}}, "in_r²SCAN": {"start's_distance_from_the_void_Å": 0.8, "at_the_start": {"neighbours": {"B": {"count": 8, "shortest_Å": 2.07, "mean_Å": 2.29}, "Ti": {"count": 6, "shortest_Å": 2.71, "mean_Å": 2.89}}, "charge_e": -0.41, "volume_Å³": 14.5, "moment_μB": 0.0}, "host_atoms_displaced_over_1_Å_at_the_start": {"B": 1}, "rise_in_the_cell's_pressure_on_insertion_GPa": 2.19, "estimated_change_at_a_relaxed_volume_eV": {"solution_energy": -0.08, "barrier": -0.1}, "at_the_top": {"neighbours": {"B": {"count": 6, "shortest_Å": 2.04, "mean_Å": 2.2}, "Ti": {"count": 5, "shortest_Å": 2.63, "mean_Å": 2.94}}, "charge_e": -0.4, "volume_Å³": 15.6, "moment_μB": 0.0, "atoms_near": "B 1.39 -1.23 0.83; B -0.94 1.79 0.26; B 0.30 -0.49 -2.00; B 0.74 2.05 0.19; B -0.08 -1.56 1.63; Ti -0.19 -2.53 -0.67; B -1.21 -0.30 2.32; B -1.88 1.14 1.62; Ti -0.56 1.73 -2.13; B -2.50 -0.49 1.22; B 1.55 0.73 -2.25; Ti -2.73 0.73 -0.70; B 1.69 2.19 -1.31; Ti 0.95 0.35 2.93; B -1.74 -1.93 1.78; B 1.37 2.23 1.90; Ti 2.45 -1.38 -1.68; B -2.70 -1.77 -1.00; B 1.34 -1.86 2.49; B 0.48 -2.00 -2.78; B -1.68 2.98 -0.57"}, "moving_most_across_the_top": "the guest", "at_the_end": {"neighbours": {"B": {"count": 8, "shortest_Å": 2.05, "mean_Å": 2.26}, "Ti": {"count": 4, "shortest_Å": 2.61, "mean_Å": 2.86}}, "charge_e": -0.36, "volume_Å³": 15.1, "moment_μB": 0.0}, "jump_Å": 2.27, "neighbours_left_behind": 9, "other_atoms_that_moved_over_1_Å": ["Ti 2.0", "B 2.0", "Ti 1.5"], "band": [[0.0, 0.0], [0.1, 0.64], [0.1, 1.27], [0.4, 1.27], [0.6, 1.62], [0.6, 1.87], [1.1, 2.43], [1.6, 2.63], [1.6, 2.56], [1.9, 2.69], [2.3, 2.56]], "other_bands'_tops_eV": ["4.45", "3.32 (to no well)", "4.53 (to no well)", "4.53 (to no well)", "5.02 (unfinished)", "6.62 (unfinished)", "4.72 (unfinished)"], "proposed_paths_that_gave_no_band": 1, "moved_with_spin": false, "rise_in_the_cell's_pressure_from_start_to_top_GPa": 1.12}}], "run_times": ["a search for paths on the learned potential PET-MAD-S 1.6 (121 atoms): 7,143 s on 16 vCPUs (AMD EPYC).", "r²SCAN relaxations and elastic bands in our DFT code, for a guest in a void, 15 runs (121 atoms): 20 to 64 s each on one H200.", "searches for saddles and their ends with a learned potential, and not DFT, 8 runs (121 atoms): 25 to 149 s each on one shared H100.", "a search for paths on the learned potential PET-MAD-S 1.6, 3 runs (121 atoms): 1,382 to 2,367 s each on 4 vCPUs (AMD EPYC, Intel Xeon).", "r²SCAN relaxations and elastic bands in our DFT code, for a guest in a void, 8 runs (121 atoms): 12 to 49 s each on one H100.", "searches for lower electronic states, and single points in r²SCAN, PBEsol and RPBE, in our DFT code, 5 runs (120 to 121 atoms): 28 to 68 s each on one H100.", "searches for lower electronic states, and single points in r²SCAN, PBEsol and RPBE, in our DFT code, 7 runs (120 to 121 atoms): 20 to 78 s each on one H200.", "r²SCAN relaxation of an element's crystal in our DFT code (1 atoms): 9 s on 8 vCPUs (AMD EPYC).", "PBEsol relaxation of an element's crystal in our DFT code (1 atoms): 7 s on 8 vCPUs (AMD EPYC).", "RPBE relaxation of an element's crystal in our DFT code (1 atoms): 9 s on 8 vCPUs (AMD EPYC)."]}